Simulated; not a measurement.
{"formula": "Pa4CmO10", "space_group": "R-3m", "property": "magnetic ground state among collinear orders", "method": {"name": "r²SCAN", "program": "dft", "known_error": "On compounds of Ce, Yb and the actinides in our tests, it told rightly whether a magnet has a net moment or is an antiferromagnet in 29 of 41, and gave moments to 30 of 43 that have no magnetic order."}, "notes": ["The moments are spins alone, and a site's is that within a sphere whose radius is about 0.4 of its atom's shortest bond.", "A label such as Pa1 counts that element's sites, in the structure's order.", "The values with spin–orbit coupling rest on a further run, with no atom moved and the spins started along c. All the others leave it out.", "Nearly all the compounds of Cm from which the hull is built are copies of like elements' compounds, so a missing competing phase is likelier than usual.", "Few compounds of Pa have been made, so a missing competing phase is likelier than usual.", "A partly filled 5f shell has several states in r²SCAN, and a calculation can end in one that is up to 0.1 eV per atom above the lowest, with another gap and another ranking of the magnetic orders.", "The moments on protactinium are the spins alone, without the orbital moment, which opposes the spin and is usually as large or larger. The real moments on protactinium, and their order, may be quite different, or they may vanish.", "r²SCAN can give a metal moments that are too large, or that the real one lacks, and can choose the wrong order."], "caution": "Some of these results are doubtful; see the notes after them.", "values": {"magnetic_order": "antiferromagnetic", "kind_of_order_is_decided_in_this_method": false, "net_moment_μB_per_formula_unit": 0.0, "site_moments_μB": {"Pa1": [0.54, -0.54], "Pa2": [0.35, -0.35], "Cm": [6.46, -6.46]}, "with_spin_orbit": {"sizes_of_spin_moments_μB": {"Pa": 0.31, "Cm": 6.28}}, "without_it_on_the_same_k_points": {"sizes_of_spin_moments_μB": {"Pa": {"from": 0.35, "to": 0.53}, "Cm": 6.46}}, "list_of_orders": [{"order": "Cm opposed to Pa (spins opposed in all of the Cm–Pa2 pairs at 3.84 Å and none of the Pa1–Pa1 pairs at 3.87 Å)", "energy_meV_per_magnetic_atom": -5.7}, {"order": "the ground state's order (spins opposed in all of the Cm–Pa2 pairs at 3.84 Å and 1/3 of the Pa1–Pa1 pairs at 3.87 Å)", "energy_meV_per_magnetic_atom": -5.1}, {"order": "spins opposed in 2/3 of the Cm–Pa2 pairs at 3.84 Å and 5/9 of the Pa1–Pa1 pairs at 3.87 Å", "energy_meV_per_magnetic_atom": -0.3}, {"order": "parallel spins", "energy_meV_per_magnetic_atom": 0}]}, "structure": {"cell": {"a": 3.865, "c": 47.259}, "sites": [["Pa", "6c", 0, 0, 0.1999], ["Pa", "6c", 0, 0, 0.3996], ["Cm", "3a", 0, 0, 0], ["O", "6c", 0, 0, 0.0531], ["O", "6c", 0, 0, 0.1499], ["O", "6c", 0, 0, 0.2494], ["O", "6c", 0, 0, 0.3534], ["O", "6c", 0, 0, 0.4496]], "relaxed_in": "r²SCAN", "starting_structure": "a guess, made by putting other elements into another crystal's structure, with its cell estimated from like compounds, by learned potentials and a fit to DFT's volumes"}, "ground_state": {"method": "r²SCAN", "program": "dft", "energy_above_hull_meV_per_atom": 16}, "notes_on_the_results": {"notes": ["By their coarse meshes of k-points, the list's energies can be several meV off.", "The crystal lies 16 meV per atom above another structure of this formula, one built by analogy in space group I4/m.", "The magnetic order is undecided, since the lowest states are too close to rank with confidence. One of them has a net moment of 10.0 μB per formula unit, and the values are for another. Spins are opposed in all of the Cm–Pa2 pairs at 3.85 Å and in 1/3 of the Pa1–Pa1 pairs at 3.86 Å.", "This is the lowest state found from 14 collinear starts. The list's distances and energies, per Pa or Cm atom, are from rougher runs with fewer k-points, on the structure to which parallel spins first relaxed. With the two compared states relaxed and with the full k-points, this state lies 0.3 meV per Pa or Cm atom below parallel spins. The order that is lowest in the list ends 0.5 meV per Pa or Cm atom above this one. The list leaves out further states, from +0.5 up.", "Parallel spins gain 6.0 meV per Pa or Cm atom on leaving the crystal's symmetry, under which the electrons share a degenerate level's orbitals equally. That comes from filling some of those orbitals rather than others, together with the distortion, and mostly from the filling if the atoms hardly move. The comparison of the orders allows for it.", "r²SCAN puts the filled 5f levels of protactinium too high and the empty ones too low, which can close a gap. Such salts are usually insulators, so the real crystal may well have a gap.", "Spin–orbit coupling takes the ground state's density of states at the Fermi level from 0.40 to 0.61 per eV per atom. So large a change may come from a sharp peak, and is then unreliable."]}}